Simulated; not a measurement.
{"formula": "FeCoB", "space_group": "Pnma", "property": "plasma frequency and Fermi velocity", "method": {"name": "r²SCAN", "program": "The DFT code and BoltzTraP2 26.3.1", "known_error": "In our tests on 28 metals, its plasma frequencies missed the measured ones by 13% in the median and were mostly too high, most of all in the magnets Fe and FeSn, at 1.7 and 2.6 times the measured."}, "notes": ["BoltzTraP2 interpolated the bands from 2112 irreducible k-points. The sums over the Fermi surface are at 300 K, without spin–orbit coupling. The plasma frequency is Drude's, unscreened. All electrons are taken to have one mean free path λ, which isn't calculated. Correlations that make electrons heavier are left out.", "These are the figures of the magnetic order that is given, and can change much with that order.", "The remaining notes are on the crystal's structure and ground state.", "r²SCAN puts the magnetic metals Cr, Fe and Co too low in energy beside many of their compounds, so one that has been made can seem unstable, most of all where that element is among its competing phases.", "r²SCAN can give a metal moments that are too large, or that the real one lacks, and can choose the wrong order."], "caution": "The crystal's structure or ground state is in some doubt; see the notes after the results.", "structure": {"cell": {"a": 5.367, "b": 3.189, "c": 6.348}, "sites": [["Fe", "4c", 0.0248, 0.25, 0.1771], ["Co", "4c", 0.1551, 0.25, 0.5614], ["B", "4c", 0.2748, 0.25, 0.8709]], "relaxed_in": "r²SCAN", "starting_structure": "a calculated one from the Open Quantum Materials Database"}, "values": {"plasma_frequency_eV": 3.92, "rms_fermi_velocity_1e5_m_per_s": 3.61, "resistivity_times_mean_free_path_1e-16_ohm_m2": 13.2, "lowest_plasma_frequency_eV": 3.71, "highest_plasma_frequency_eV": 4.1, "resistivity_times_mean_free_path_along_best_axis_1e-16_ohm_m2": 11.3, "resistivity_times_mean_free_path_along_worst_axis_1e-16_ohm_m2": 15.5, "spin_polarisation_of_current_percent": 48}, "ground_state": {"method": "r²SCAN", "program": "dft", "energy_above_hull_meV_per_atom": 61, "magnetic_order": "ferromagnetic"}, "notes_on_the_results": {"notes": ["The plasma frequency is 4.10 eV along b, 3.94 along a and 3.71 along c, with a root mean square of 3.92.", "The resistivity times λ is 11.3 × 10⁻¹⁶ Ω m² along a, 13.7 along b and 15.5 along c, with a harmonic mean of 13.2.", "The mean plasma frequency is 3.37 eV for the majority spin and 2.01 eV for the minority spin, which add in squares. In these sums the two spins have 0.14 and 0.27 states per eV and atom, with root-mean-square velocities of 5.38 and 2.26 × 10⁵ m/s. With one relaxation time, the current's spin polarisation is 48%, in favour of the majority spin.", "The remaining notes are on the crystal's structure and ground state.", "Another structure of this formula, one from the Materials Project in space group Fmmm, lies 15 meV per atom below the crystal."]}, "run_times": {"this_property": ["r²SCAN single point with band energies, 12 runs (12 atoms, 840 k-points, spin-polarised): from 24 s (bands at 126 k-points) to 33 s (bands at 396 k-points) on 16 vCPUs (AMD EPYC), summing to 5.7 min.", "BoltzTraP2, band interpolation and Boltzmann transport, 4 runs (12 atoms, 15 bands): from 9 s (126 irreducible k-points) to 48 s (2,112 irreducible k-points) on 4 vCPUs (AMD EPYC), summing to 78 s.", "Together these used 96 vCPU-minutes."]}}